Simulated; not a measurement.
{"series": "on bare α-quartz SiO₂(0001), closed by siloxane bridges: MCl₄ dissociates at its bond to Cl", "what_changes": "the central atom M", "about": "These values are gathered from the members' own records, and the series may have further members that aren't given here. A pair of members is compared in the methods that have both. The methods disagree on it if two put it in opposite orders, each by more than any stated margin, and it's otherwise too close to tell if one is within that margin. Signs are counted likewise. A percentage is null where the mean size is within the margin. Agreement between methods doesn't show that they're right.", "quantities": [{"quantity": "the barrier from the lowest earlier minimum on the surface to the saddle, in eV", "methods_and_checks": ["Plane-wave PAW DFT on slabs in VASP 6.6.1, with no zero-point terms. A learned potential proposed the structures, r²SCAN+rVV10 converged them, and any other method is a single point on those. This sort of step missed our check against measurements. Against 2 measured activation energies of water's and methanol's sticking on Si(001), with zero-point terms added, r²SCAN+rVV10 was off by 0.45 eV on average (123% of their mean size), and too low in each. On the same structures the error was 0.27 eV (74%) in HSE06-D3(BJ), 0.33 eV (92%) in rev-vdW-DF2, 0.15 eV (40%) in RPBE. An apparent activation energy of sticking is only a rough measure of the saddle's energy from the gas. No precursor was checked. These checks, and any counts of repeated searches, are from calculations in our DFT code, another code. On our DFT code's structures for 81 cases, VASP's barriers and energies differed from that code's by a mean 0.016 eV in r²SCAN+rVV10 (1.4% of their mean size), by 0.009 eV or less in HSE06-D3(BJ) and RPBE (under 1%), and by 0.031 eV in rev-vdW-DF2 (3%). In the 38 quickest of 64 cases that were repeated whole, r²SCAN+rVV10's values differed by a median 0.013 eV (1%). But three of those searches ended with another path or site, and had values up to fourfold, or 1.5 eV, apart. RPBE has no dispersion term, so can put a state that dispersion binds, as it does a large adsorbed molecule, far too high. The methods' agreement is therefore also counted without it. A value “on a cluster” is a hybrid's on the slab, corrected to the named method on a cluster that is cut from it, and so isn't independent of that hybrid's."], "members": [{"member": "Si", "note": "Its own record lists a doubt. Its saddle is very loose, or another motion's.", "r²SCAN+rVV10": 3.73, "HSE06-D3(BJ)": 3.7, "rev-vdW-DF2": 3.65, "RPBE": 4.27, "ωB97M-V on a cluster": 3.68}, {"member": "Zr", "note": "Its own record lists a doubt.", "r²SCAN+rVV10": 3.89, "HSE06-D3(BJ)": 3.89, "rev-vdW-DF2": 3.7, "RPBE": 4.55, "ωB97M-V on a cluster": 3.76}], "agreement": {"margin": 0.03, "all methods but RPBE and ωB97M-V on a cluster": {"on_each_member's_sign": {"agree": 2, "disagree": 0}, "on_each_pair's_order": {"agree": 1, "disagree": 0}}, "all methods": {"on_each_member's_sign": {"agree": 2, "disagree": 0}, "on_each_pair's_order": {"agree": 1, "disagree": 0}}, "HSE06-D3(BJ) against r²SCAN+rVV10": {"on_each_member's_sign": {"agree": 2, "disagree": 0}, "on_each_pair's_order": {"agree": 1, "disagree": 0}, "mean_difference": -0.015, "mean_absolute_difference_as_percent_of_the_mean_size": 0.4, "mean_absolute_difference_in_changes_between_members_as_percent_of_their_mean_size": 18.7}, "rev-vdW-DF2 against r²SCAN+rVV10": {"on_each_member's_sign": {"agree": 2, "disagree": 0}, "on_each_pair's_order": {"agree": 1, "disagree": 0}, "mean_difference": -0.135, "mean_absolute_difference_as_percent_of_the_mean_size": 3.5, "mean_absolute_difference_in_changes_between_members_as_percent_of_their_mean_size": 68.7}, "RPBE against r²SCAN+rVV10": {"on_each_member's_sign": {"agree": 2, "disagree": 0}, "on_each_pair's_order": {"agree": 1, "disagree": 0}, "mean_difference": 0.6, "mean_absolute_difference_as_percent_of_the_mean_size": 15.7, "mean_absolute_difference_in_changes_between_members_as_percent_of_their_mean_size": 75.0}, "ωB97M-V on a cluster against r²SCAN+rVV10": {"on_each_member's_sign": {"agree": 2, "disagree": 0}, "on_each_pair's_order": {"agree": 1, "disagree": 0}, "mean_difference": -0.09, "mean_absolute_difference_as_percent_of_the_mean_size": 2.4, "mean_absolute_difference_in_changes_between_members_as_percent_of_their_mean_size": 50.0}}}, {"quantity": "the largest rise on the whole way from the reactants to the products, any desorption included, in eV", "methods_and_checks": ["Plane-wave PAW DFT on slabs in VASP 6.6.1, with no zero-point terms. A learned potential proposed the structures, r²SCAN+rVV10 converged them, and any other method is a single point on those. This sort of step missed our check against measurements. Against 2 measured activation energies of water's and methanol's sticking on Si(001), with zero-point terms added, r²SCAN+rVV10 was off by 0.45 eV on average (123% of their mean size), and too low in each. On the same structures the error was 0.27 eV (74%) in HSE06-D3(BJ), 0.33 eV (92%) in rev-vdW-DF2, 0.15 eV (40%) in RPBE. An apparent activation energy of sticking is only a rough measure of the saddle's energy from the gas. No precursor was checked. These checks, and any counts of repeated searches, are from calculations in our DFT code, another code. On our DFT code's structures for 81 cases, VASP's barriers and energies differed from that code's by a mean 0.016 eV in r²SCAN+rVV10 (1.4% of their mean size), by 0.009 eV or less in HSE06-D3(BJ) and RPBE (under 1%), and by 0.031 eV in rev-vdW-DF2 (3%). In the 38 quickest of 64 cases that were repeated whole, r²SCAN+rVV10's values differed by a median 0.013 eV (1%). But three of those searches ended with another path or site, and had values up to fourfold, or 1.5 eV, apart. RPBE has no dispersion term, so can put a state that dispersion binds, as it does a large adsorbed molecule, far too high. The methods' agreement is therefore also counted without it. A value “on a cluster” is a hybrid's on the slab, corrected to the named method on a cluster that is cut from it, and so isn't independent of that hybrid's."], "members": [{"member": "Si", "note": "Its own record lists a doubt. Its saddle is very loose, or another motion's.", "r²SCAN+rVV10": 3.73, "HSE06-D3(BJ)": 3.7, "rev-vdW-DF2": 3.65, "RPBE": 4.48, "ωB97M-V on a cluster": 3.68}, {"member": "Zr", "note": "Its own record lists a doubt.", "r²SCAN+rVV10": 3.89, "HSE06-D3(BJ)": 3.89, "rev-vdW-DF2": 3.71, "RPBE": 4.85, "ωB97M-V on a cluster": 3.76}], "agreement": {"margin": 0.03, "all methods but RPBE and ωB97M-V on a cluster": {"on_each_member's_sign": {"agree": 2, "disagree": 0}, "on_each_pair's_order": {"agree": 1, "disagree": 0}}, "all methods": {"on_each_member's_sign": {"agree": 2, "disagree": 0}, "on_each_pair's_order": {"agree": 1, "disagree": 0}}, "HSE06-D3(BJ) against r²SCAN+rVV10": {"on_each_member's_sign": {"agree": 2, "disagree": 0}, "on_each_pair's_order": {"agree": 1, "disagree": 0}, "mean_difference": -0.015, "mean_absolute_difference_as_percent_of_the_mean_size": 0.4, "mean_absolute_difference_in_changes_between_members_as_percent_of_their_mean_size": 18.7}, "rev-vdW-DF2 against r²SCAN+rVV10": {"on_each_member's_sign": {"agree": 2, "disagree": 0}, "on_each_pair's_order": {"agree": 1, "disagree": 0}, "mean_difference": -0.13, "mean_absolute_difference_as_percent_of_the_mean_size": 3.4, "mean_absolute_difference_in_changes_between_members_as_percent_of_their_mean_size": 62.5}, "RPBE against r²SCAN+rVV10": {"on_each_member's_sign": {"agree": 2, "disagree": 0}, "on_each_pair's_order": {"agree": 1, "disagree": 0}, "mean_difference": 0.855, "mean_absolute_difference_as_percent_of_the_mean_size": 22.4, "mean_absolute_difference_in_changes_between_members_as_percent_of_their_mean_size": 131.2}, "ωB97M-V on a cluster against r²SCAN+rVV10": {"on_each_member's_sign": {"agree": 2, "disagree": 0}, "on_each_pair's_order": {"agree": 1, "disagree": 0}, "mean_difference": -0.09, "mean_absolute_difference_as_percent_of_the_mean_size": 2.4, "mean_absolute_difference_in_changes_between_members_as_percent_of_their_mean_size": 50.0}}}, {"quantity": "the saddle's energy from the gas, in eV", "methods_and_checks": ["Plane-wave PAW DFT on slabs in VASP 6.6.1, with no zero-point terms. A learned potential proposed the structures, r²SCAN+rVV10 converged them, and any other method is a single point on those. This sort of step missed our check against measurements. Against 2 measured activation energies of water's and methanol's sticking on Si(001), with zero-point terms added, r²SCAN+rVV10 was off by 0.45 eV on average (123% of their mean size), and too low in each. On the same structures the error was 0.27 eV (74%) in HSE06-D3(BJ), 0.33 eV (92%) in rev-vdW-DF2, 0.15 eV (40%) in RPBE. An apparent activation energy of sticking is only a rough measure of the saddle's energy from the gas. No precursor was checked. These checks, and any counts of repeated searches, are from calculations in our DFT code, another code. On our DFT code's structures for 81 cases, VASP's barriers and energies differed from that code's by a mean 0.016 eV in r²SCAN+rVV10 (1.4% of their mean size), by 0.009 eV or less in HSE06-D3(BJ) and RPBE (under 1%), and by 0.031 eV in rev-vdW-DF2 (3%). In the 38 quickest of 64 cases that were repeated whole, r²SCAN+rVV10's values differed by a median 0.013 eV (1%). But three of those searches ended with another path or site, and had values up to fourfold, or 1.5 eV, apart. RPBE has no dispersion term, so can put a state that dispersion binds, as it does a large adsorbed molecule, far too high. The methods' agreement is therefore also counted without it. A value “on a cluster” is a hybrid's on the slab, corrected to the named method on a cluster that is cut from it, and so isn't independent of that hybrid's."], "members": [{"member": "Si", "note": "Its own record lists a doubt. Its saddle is very loose, or another motion's.", "r²SCAN+rVV10": 3.38, "HSE06-D3(BJ)": 3.23, "rev-vdW-DF2": 3.32, "RPBE": 4.48, "ωB97M-V on a cluster": 3.23}, {"member": "Zr", "note": "Its own record lists a doubt.", "r²SCAN+rVV10": 3.48, "HSE06-D3(BJ)": 3.32, "rev-vdW-DF2": 3.33, "RPBE": 4.8, "ωB97M-V on a cluster": 3.24}], "agreement": {"margin": 0.03, "all methods but RPBE and ωB97M-V on a cluster": {"on_each_member's_sign": {"agree": 2, "disagree": 0}, "on_each_pair's_order": {"agree": 0, "disagree": 0, "too_close_to_tell": 1}}, "all methods": {"on_each_member's_sign": {"agree": 2, "disagree": 0}, "on_each_pair's_order": {"agree": 0, "disagree": 0, "too_close_to_tell": 1}}, "HSE06-D3(BJ) against r²SCAN+rVV10": {"on_each_member's_sign": {"agree": 2, "disagree": 0}, "on_each_pair's_order": {"agree": 1, "disagree": 0}, "mean_difference": -0.155, "mean_absolute_difference_as_percent_of_the_mean_size": 4.5, "mean_absolute_difference_in_changes_between_members_as_percent_of_their_mean_size": 10.0}, "rev-vdW-DF2 against r²SCAN+rVV10": {"on_each_member's_sign": {"agree": 2, "disagree": 0}, "on_each_pair's_order": {"agree": 0, "disagree": 0, "too_close_to_tell": 1}, "mean_difference": -0.105, "mean_absolute_difference_as_percent_of_the_mean_size": 3.1, "mean_absolute_difference_in_changes_between_members_as_percent_of_their_mean_size": 90.0}, "RPBE against r²SCAN+rVV10": {"on_each_member's_sign": {"agree": 2, "disagree": 0}, "on_each_pair's_order": {"agree": 1, "disagree": 0}, "mean_difference": 1.21, "mean_absolute_difference_as_percent_of_the_mean_size": 35.3, "mean_absolute_difference_in_changes_between_members_as_percent_of_their_mean_size": 220.0}, "ωB97M-V on a cluster against r²SCAN+rVV10": {"on_each_member's_sign": {"agree": 2, "disagree": 0}, "on_each_pair's_order": {"agree": 0, "disagree": 0, "too_close_to_tell": 1}, "mean_difference": -0.195, "mean_absolute_difference_as_percent_of_the_mean_size": 5.7, "mean_absolute_difference_in_changes_between_members_as_percent_of_their_mean_size": 90.0}}}, {"quantity": "the adsorption energy, in eV", "methods_and_checks": ["Plane-wave PAW DFT on slabs in VASP 6.6.1, with no zero-point terms. A learned potential proposed the structures, r²SCAN+rVV10 converged them, and any other method is a single point on those. This sort of step missed our check against measurements. Against 2 measured activation energies of water's and methanol's sticking on Si(001), with zero-point terms added, r²SCAN+rVV10 was off by 0.45 eV on average (123% of their mean size), and too low in each. On the same structures the error was 0.27 eV (74%) in HSE06-D3(BJ), 0.33 eV (92%) in rev-vdW-DF2, 0.15 eV (40%) in RPBE. An apparent activation energy of sticking is only a rough measure of the saddle's energy from the gas. No precursor was checked. These checks, and any counts of repeated searches, are from calculations in our DFT code, another code. On our DFT code's structures for 81 cases, VASP's barriers and energies differed from that code's by a mean 0.016 eV in r²SCAN+rVV10 (1.4% of their mean size), by 0.009 eV or less in HSE06-D3(BJ) and RPBE (under 1%), and by 0.031 eV in rev-vdW-DF2 (3%). In the 38 quickest of 64 cases that were repeated whole, r²SCAN+rVV10's values differed by a median 0.013 eV (1%). But three of those searches ended with another path or site, and had values up to fourfold, or 1.5 eV, apart. RPBE has no dispersion term, so can put a state that dispersion binds, as it does a large adsorbed molecule, far too high. The methods' agreement is therefore also counted without it. A value “on a cluster” is a hybrid's on the slab, corrected to the named method on a cluster that is cut from it, and so isn't independent of that hybrid's."], "members": [{"member": "Si", "note": "Its own record lists a doubt.", "r²SCAN+rVV10": -0.35, "HSE06-D3(BJ)": -0.47, "rev-vdW-DF2": -0.33, "RPBE": 0.21, "ωB97M-V on a cluster": -0.45}, {"member": "Zr", "note": "Its own record lists a doubt.", "r²SCAN+rVV10": -0.41, "HSE06-D3(BJ)": -0.57, "rev-vdW-DF2": -0.37, "RPBE": 0.25, "ωB97M-V on a cluster": -0.52}], "agreement": {"margin": 0.03, "all methods but RPBE and ωB97M-V on a cluster": {"on_each_member's_sign": {"agree": 2, "disagree": 0}, "on_each_pair's_order": {"agree": 1, "disagree": 0}}, "all methods": {"on_each_member's_sign": {"agree": 0, "disagree": 2}, "on_each_pair's_order": {"agree": 0, "disagree": 1}}, "HSE06-D3(BJ) against r²SCAN+rVV10": {"on_each_member's_sign": {"agree": 2, "disagree": 0}, "on_each_pair's_order": {"agree": 1, "disagree": 0}, "mean_difference": -0.14, "mean_absolute_difference_as_percent_of_the_mean_size": 36.8, "mean_absolute_difference_in_changes_between_members_as_percent_of_their_mean_size": 66.7}, "rev-vdW-DF2 against r²SCAN+rVV10": {"on_each_member's_sign": {"agree": 2, "disagree": 0}, "on_each_pair's_order": {"agree": 1, "disagree": 0}, "mean_difference": 0.03, "mean_absolute_difference_as_percent_of_the_mean_size": 7.9, "mean_absolute_difference_in_changes_between_members_as_percent_of_their_mean_size": 33.3}, "RPBE against r²SCAN+rVV10": {"on_each_member's_sign": {"agree": 0, "disagree": 2}, "on_each_pair's_order": {"agree": 0, "disagree": 1}, "mean_difference": 0.61, "mean_absolute_difference_as_percent_of_the_mean_size": 160.5, "mean_absolute_difference_in_changes_between_members_as_percent_of_their_mean_size": 166.7}, "ωB97M-V on a cluster against r²SCAN+rVV10": {"on_each_member's_sign": {"agree": 2, "disagree": 0}, "on_each_pair's_order": {"agree": 1, "disagree": 0}, "mean_difference": -0.105, "mean_absolute_difference_as_percent_of_the_mean_size": 27.6, "mean_absolute_difference_in_changes_between_members_as_percent_of_their_mean_size": 16.7}}}]}